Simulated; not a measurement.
{"formula": "V2O5", "space_group": "Pmmn", "property": "relaxed structure and ground state", "method": {"name": "BLYP", "program": "dft", "in_general": "The crystal is relaxed with density functional theory in a plane-wave PAW code, using BLYP, a GGA functional, with spin. DFT starts from a learned potential's guess (PET-MAD or PET-OMat) where that lies near the starting structure, and from the starting structure too where the guess goes far. A few collinear magnetic orders are tried wherever a moment survives, and the relaxation keeps the starting symmetry unless such an order lowers it. All this is at 0 K, for perfectly ordered crystals, without zero-point energy, spin–orbit coupling, a Hubbard U or long-range dispersion forces."}, "caution": "Some of these results are doubtful; see the notes after them.", "values": {"volume_Å3_per_atom": 16.49, "density_g_per_cm3": 2.62, "formation_energy_eV_per_atom": -2.439, "band_gap_eV": 2.04, "least_direct_gap_eV": 2.27, "magnetic_order": "none"}, "structure": {"origin_choice": 2, "cell": {"a": 3.597, "b": 11.529, "c": 5.567}, "sites": [["V", "4e", 0.25, 0.1005, 0.1051], ["O", "2a", 0.25, 0.25, 1.0111], ["O", "4e", 0.25, 0.1022, 0.3897], ["O", "4e", 0.25, 0.5683, 0.9866]], "relaxed_in": "BLYP", "starting_structure": "a measured one from the Crystallography Open Database", "before_relaxation": {"space_group": "Pmmn", "origin_choice": 2, "cell": {"a": 3.564, "b": 11.512, "c": 4.368}, "sites": [["V", "4e", 0.25, 0.1012, 0.1083], ["O", "2a", 0.25, 0.25, 0.999], ["O", "4e", 0.25, 0.1043, 0.469], ["O", "4e", 0.25, 0.5689, 0.997]]}}, "measured": ["Measured at 292 K: a = 3.564 Å, b = 11.512 Å and c = 4.368 Å (Enjalbert and Galy, Acta Crystallographica C, 1986; COD 2020756). The relaxed volume is 28.8% larger. In the measured cell, the relaxed fractional coordinates put every atom within 0.35 Å of its measured place."], "notes_on_the_results": {"notes": ["Relaxed V₂O₅: space group Pmmn, 14 atoms in the primitive cell, 16.49 Å³ per atom, 2.62 g/cm³", "Neighbours: V has 5 O (1 at 1.58 and 4 at 1.80 to 2.06 Å) [distorted VO₅ square pyramid]. O1 has 2 V at 1.80 Å (146° apart). O2 has 1 V at 1.58 Å. O3 has 3 V (2 at 1.91 and 1 at 2.06 Å). The shortest V–V distance is 3.16 Å.", "The strongest bonds, judged by their lengths, form layers, and the shortest contact between those is O–O at 3.21 Å.", "DFT ends in this structure from a learned potential's guess, which lay near the starting structure.", "Formation energy: −2.439 eV per atom, from bcc V (space group Im-3m) and O₂ molecules.", "Magnetism: no moments survive from a start with parallel spins.", "Band gap (BLYP): 2.04 eV, indirect, from a point near k = (0.37, 0.47, 0) to Γ. The least direct gap is 2.27 eV, at Γ. Here k is in the reciprocal axes of the conventional cell."], "on_the_method": {"caveats": ["Its layers, chains or molecules are all but unbound in this functional, so its volume probably depends on where the relaxation stopped."]}}, "run_times": {"this_calculation": ["BLYP single point (14 atoms, 60 k-points, spin-polarised): 16 s on 4 vCPUs (Intel Xeon).", "BLYP relaxation, 2 runs (14 atoms): 11 s (48 k-points, 2 steps) and 48 s (60 k-points, 13 steps) on 4 vCPUs (Intel Xeon).", "BLYP relaxation (14 atoms, 160 k-points, 2 steps): 7 s on 16 vCPUs (Intel Xeon).", "BLYP single point with band energies, 3 runs (14 atoms, 48 k-points): from 10 s (bands at 10 k-points) to 22 s (bands at 84 k-points) on 4 vCPUs (Intel Xeon), summing to 43 s.", "Together these used 9.7 vCPU-minutes."]}}